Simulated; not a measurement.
{"formula": "CdF2", "space_group": "Fm-3m", "property": "the optical frequencies, with the atoms that move in each", "method": {"name": "lattice dynamics at Γ, starting from the crystal as relaxed in optB88-vdW", "program": "VASP 6.6.1", "run_in": "optB88-vdW", "as_run": ["VASP calculated the vibrations at Γ from displacements in optB88-vdW, for the relaxed crystal."], "in_general": "The harmonic frequencies at the zone centre of the primitive cell are calculated in the ground state's own method and magnetic order, for a metal or an insulator. They leave out the longitudinal shift, anharmonicity and the rest of the zone, so they can't show that a crystal is stable. Against 15 or more crystals' measurements, r²SCAN's and HSE06's highest frequency was typically 2 or 3% off, more if soft. Our DFT code gives the force constants, or VASP the forces on displaced atoms, from which our own scripts take them. The scripts impose the crystal's symmetry and the acoustic sum rule, and find the modes."}, "notes": ["VASP calculated the vibrations at Γ from displacements in optB88-vdW, for the relaxed crystal."], "structure": {"cell": {"a": 5.433}, "sites": [["Cd", "4a", 0, 0, 0], ["F", "8c", 0.25, 0.25, 0.25]], "relaxed_in": "optB88-vdW", "starting_structure": "a measured one from the Crystallography Open Database"}, "values": {"lowest_optical_vibration_at_Γ_in_cm⁻¹": 213, "highest_vibration_at_Γ_without_the_longitudinal_shift_in_cm⁻¹": 301}, "notes_on_the_results": {"notes": ["Optical vibrations at Γ in cm⁻¹, each with the element that has the largest share of its kinetic energy: 213 (×3, 75% F), 301 (×3, 100% F). In a polar crystal these are the transverse frequencies.", "Each element's frequency in cm⁻¹, if one of its atoms moved in every primitive cell, all in step, with the other atoms held, as a root mean square over sites and directions: Cd 107 and F 250. That leaves out the forces between an atom and its own copies, the nearest 3.8 Å away, so an atom that moved alone could be far faster. The root mean square of all the frequencies at Γ, with the three acoustic ones as zero, is 213 cm⁻¹."]}, "run_times": {"this_calculation": ["VASP, optB88-vdW forces in one displaced cell for Γ phonons, 2 runs (3 atoms, 6×6×6 k-mesh): 24 s each on 16 vCPUs (Intel Xeon)."]}}